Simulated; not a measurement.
{"formula": "LaAgSbF", "space_group": "P4/nmm", "property": "relaxed structure and formation energy", "method": {"name": "r²SCAN", "program": "dft", "known_error": "On compounds other than oxides and halides in our tests, it missed measured formation enthalpies by 0.06 eV per atom and volumes by 1.6% on average. Its competing phases and elements may have used any of our builds. Put on one zero, their energies agreed within 0.13 meV per atom in nine of ten, but about one magnetic run in fifty ended in another state."}, "notes": ["A learned potential took the relaxation's first steps, and DFT finished it. No distortion of lower symmetry was looked for, except any that an order of spins or orbitals brings, so the crystal may be unstable against one.", "The hull is built from a list of measured and predicted phases of these elements, in the same method. Most of those were relaxed by a learned potential and then loosely by DFT, which in a few left the potential's cell as it was.", "In our tests the cohesive energies of 22 transition metals missed by 0.4 eV per atom on average, and a compound carries its elements' errors in proportion.", "The formation energy is relative to double hcp La, fcc Ag, rhombohedral Sb and F₂ molecules.", "Our list of phases has no other structure of this formula, so none was compared.", "r²SCAN puts Cu's and Ag's filled d levels too high, so such a compound's gap is typically 0.6 to 1.1 eV too narrow, and can close."], "caution": "Some of these results are doubtful; see the notes after them.", "structure": {"origin_choice": 2, "cell": {"a": 4.298, "c": 9.291}, "sites": [["La", "2c", 0.25, 0.25, 0.3374], ["Ag", "2a", 0.75, 0.25, 0], ["Sb", "2c", 0.25, 0.25, 0.797], ["F", "2b", 0.75, 0.25, 0.5]], "relaxed_in": "r²SCAN", "before_relaxation": {"source": "a calculated one from the Alexandria database", "space_group": "P4/nmm", "origin_choice": 2, "cell": {"a": 4.327, "c": 9.274}, "sites": [["La", "2c", 0.25, 0.25, 0.3351], ["Ag", "2a", 0.75, 0.25, 0], ["Sb", "2c", 0.25, 0.25, 0.7963], ["F", "2b", 0.75, 0.25, 0.5]]}}, "values": {"formation_energy_eV_per_atom": -1.989, "energy_above_hull_meV_per_atom": 54, "cohesive_energy_eV_per_atom": 4.55, "band_gap_eV": 0.1, "gap_is_direct": false, "least_direct_gap_eV": 0.18, "density_g_per_cm3": 7.5, "volume_Å3_per_atom": 21.45, "magnetic_order": "none", "formation_energy_with_spin_orbit_eV_per_atom": -1.989, "band_gap_with_spin_orbit_eV": 0.0, "states_at_fermi_level_with_spin_orbit_per_eV_per_atom": 0.003, "dimensions_of_bonding": 3, "is_polar": false, "nearest_neighbours_Å": {"La–F": 2.63, "Ag–Sb": 2.86}, "neighbours": {"La": "4 F at 2.63 Å and 4 Sb at 3.29 Å", "Ag": "4 Sb at 2.86 Å and 4 Ag at 3.04 Å", "Sb": "4 Ag at 2.86 Å and 4 La at 3.29 Å", "F": "4 La at 2.63 Å [FLa₄ tetrahedron]"}, "shortest_distances_of_other_pairs_Å": {"La–Ag": 3.8}, "lowest_mixture_of_other_formulas": [{"formula": "LaF3", "space_group": "P-3c1", "share_of_atoms": 0.333, "formation_energy_eV_per_atom": -4.508, "structure_is_from": "the Materials Project"}, {"formula": "LaAgSb2", "space_group": "P4/nmm", "share_of_atoms": 0.333, "formation_energy_eV_per_atom": -0.852, "structure_is_from": "the Materials Project"}, {"formula": "LaSb", "space_group": "Fm-3m", "share_of_atoms": 0.167, "formation_energy_eV_per_atom": -1.534, "structure_is_from": "the Materials Project"}, {"formula": "Ag", "share_of_atoms": 0.167}], "energy_above_that_mixture_meV_per_atom": 54}, "notes_on_the_results": {"notes": ["The values with spin–orbit coupling rest on a further run, with no atom moved. All the others leave it out. The states at the Fermi level that it has with the coupling are averaged over about 0.1 eV, and the mesh of k-points doesn't resolve so few.", "With a gap as narrow as this crystal's, r²SCAN can put the wrong valley lowest, as it does in Ge.", "Through its 4 F, La shares edges with 4 La, and corners with 4 La (La–F–La 110°). That count leaves out Ag and Sb.", "No lower state came from starting with parallel spins.", "The band gap is indirect, from Γ to Z. The least direct gap lies at Z.", "With spin–orbit coupling it has no gap, as the valence and conduction bands overlap by at least 0.05 eV."]}, "run_times": {"relaxation_and_ground_state": ["The learned potential PET-MAD, first guess at the structure, which DFT may not use (8 atoms): 21 s on 4 vCPUs (AMD EPYC).", "r²SCAN single point, 7 runs (8 atoms): from 9 s (192 k-points, light settings) to 19 s (512 k-points) on 4 vCPUs (AMD EPYC), summing to 91 s.", "r²SCAN relaxation (8 atoms, 216 k-points, 4 steps): 18 s on 4 vCPUs (AMD EPYC).", "r²SCAN single point with band energies (8 atoms, 294 k-points, bands at 144 k-points): 8 s on 16 vCPUs (AMD EPYC).", "r²SCAN single point with band energies, 2 runs (8 atoms, 294 k-points): 12 s (bands at 3 k-points) and 13 s (bands at 13 k-points) on 4 vCPUs (AMD EPYC).", "r²SCAN+SOC single point with band energies (8 atoms, 192 k-points, bands at 12 k-points): 14 s on 16 vCPUs (AMD EPYC).", "r²SCAN+SOC single point with density of states (8 atoms, 128 k-points, 1,024-point k-mesh for the density of states): 21 s on 16 vCPUs (AMD EPYC).", "Together these used 22 vCPU-minutes."]}}